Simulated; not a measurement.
{"formula": "ScFe2", "space_group": "P6_3/mmc", "property": "relaxed structure and ground state", "method": {"name": "LDA", "program": "dft", "in_general": "The crystal is relaxed with density functional theory in a plane-wave PAW code, using LDA, the local density approximation, with spin. DFT starts from a learned potential's guess (PET-MAD or PET-OMat) where that lies near the starting structure, and from the starting structure too where the guess goes far. A few collinear magnetic orders are tried wherever a moment survives, and the relaxation keeps the starting symmetry unless such an order lowers it. All this is at 0 K, for perfectly ordered crystals, without zero-point energy, spin–orbit coupling, a Hubbard U or long-range dispersion forces.", "caveats": ["Its PAW files were made for PBE, and in tests two programs' LDA formation energies typically differed by 0.01 eV per atom, and by 0.02 in oxides."]}, "values": {"volume_Å3_per_atom": 12.66, "density_g_per_cm3": 6.85, "formation_energy_eV_per_atom": -0.245, "band_gap_eV": 0.0, "magnetic_order": "ferromagnetic", "net_spin_moment_μB_per_formula_unit": 1.86, "largest_atomic_spin_moment_μB": 1.14}, "structure": {"cell": {"a": 4.745, "c": 7.792}, "sites": [["Sc", "4f", "1/3", "2/3", 0.0637], ["Fe", "2a", 0, 0, 0], ["Fe", "6h", 0.8309, 0.6618, 0.25]], "relaxed_in": "LDA", "starting_structure": "a calculated one from the Materials Project", "before_relaxation": {"space_group": "P6_3/mmc", "cell": {"a": 4.988, "c": 8.138}, "sites": [["Sc", "4f", "1/3", "2/3", 0.0633], ["Fe", "2a", 0, 0, 0], ["Fe", "6h", 0.8331, 0.6662, 0.25]]}}, "notes_on_the_results": {"notes": ["Relaxed ScFe₂: space group P6_3/mmc, 12 atoms in the primitive cell, 12.66 Å³ per atom, 6.85 g/cm³", "Neighbours: Sc has 12 Fe (9 at 2.78 and 3 at 2.79 Å) and 4 Sc (1 at 2.90 and 3 at 2.91 Å). Fe1 has 6 Fe at 2.39 Å and 6 Sc at 2.78 Å [icosahedron]. Fe2 has 6 Fe (2 at 2.34, 2 at 2.39 and 2 at 2.41 Å) and 6 Sc (4 at 2.78 and 2 at 2.79 Å) [icosahedron].", "Formation energy: −0.245 eV per atom, from hcp Sc (space group P6_3/mmc) and hcp Fe (space group P6_3/mmc; LDA puts this form 160 meV per atom lower than bcc Fe).", "Magnetism: ferromagnetic, with a net moment of 1.86 μB per formula unit (μ₀M = 0.571 T). The moments within atomic spheres, whose radii are about 0.4 of each atom's shortest bond and so grow with it, are Sc −0.17, Fe1 0.84, Fe2 1.14 μB.", "This is the lowest state found from 17 collinear starts. On the structure relaxed from parallel spins, rougher runs with fewer k-points give the states these energies in meV per Fe, by the share of pairs that are opposed: parallel, 0; none of Fe2–Fe2 at 2.34 Å, half of Fe1–Fe2 at 2.39 Å and none of Fe2–Fe2 at 4.11 Å, +15.2; 2/3 of Fe2–Fe2 at 2.34 Å, none of Fe1–Fe2 at 2.39 Å and 2/3 of Fe2–Fe2 at 4.11 Å (0.5 to 0.9 μB on Fe), +26. With each relaxed and with the full k-points, the best other state lies 13.8 meV per Fe higher. The list leaves out further states, from +42 up.", "Band gap (LDA): none, so it is a metal. The density of states at the Fermi level, averaged over about 0.1 eV, is 0.89 per eV per atom. Its spin polarisation is 36%, in favour of the minority spin."]}, "run_times": {"this_calculation": ["LDA single point, 6 runs (12 atoms): from 6 s (320 k-points, light settings) to 61 s (847 k-points, spin-polarised) on 4 vCPUs (AMD EPYC), summing to 2.4 min.", "LDA single point, 2 runs (24 atoms, spin-polarised, light settings): 9 s (120 k-points) and 24 s (160 k-points) on 16 vCPUs.", "LDA relaxation, 2 runs (12 atoms, 320 k-points, spin-polarised, 6 steps): 15 to 32 s each on 16 vCPUs (AMD EPYC).", "LDA single point, 6 runs (12 atoms, spin-polarised, light settings): from 18 s to 1.8 min (both of those: 245 k-points) on 4 vCPUs (AMD EPYC), summing to 5.0 min.", "LDA single point, 11 runs (spin-polarised, light settings): from 25 s to 6.0 min (both of those: 24 atoms, 160 k-points) on 16 vCPUs, summing to 24 min.", "LDA single point, with its SCF unconverged (12 atoms, 245 k-points, spin-polarised, light settings): 2.3 min on 4 vCPUs (AMD EPYC).", "LDA relaxation (24 atoms, 128 k-points, spin-polarised, 8 steps): 93 s on 16 vCPUs (AMD EPYC).", "LDA single point with band energies (12 atoms, 847 k-points, bands at 138 k-points, spin-polarised): 14 s on 16 vCPUs (AMD EPYC).", "Together these used 7.9 vCPU-hours."]}}